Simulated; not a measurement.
{"formula": "PbS", "space_group": "Fm-3m", "property": "the gap and the moments in a hybrid functional", "method": {"name": "a hybrid functional, starting from the crystal as relaxed in r²SCAN+rVV10", "program": "dft", "settings": {"hybrid": "r2SCAN0"}, "run_in": "r²SCAN0", "as_run": ["The DFT code calculated the crystal as relaxed in r²SCAN+rVV10, with no atom moved, in r²SCAN0, which has 25% exact exchange at every range, with the rest of exchange and correlation from r²SCAN."], "in_general": "Bands and any moments are made self-consistent in the hybrid from the ground state's magnetic order, with atoms held and without spin–orbit coupling. The less a crystal screens, the more exact exchange it needs. In our tests against 125 nonmagnetic solids' measured gaps, HSE06 was mostly nearer where PBE0 gave under 5 eV, which averaged 0.5 too wide. PBE0 was nearer above. Beyond 6.5 eV both fell short. The DFT code gives the levels and the moments, and our own scripts find the band edges among them.", "caveats": ["Spin–orbit coupling, which is left out, may narrow this gap. In our tests on 186 insulators with lead, pooled over methods from PBE and r²SCAN to hybrids and G₀W₀, it took 0.3 eV off the gap in the median, and up to 1.4."]}, "notes": ["The DFT code calculated the crystal as relaxed in r²SCAN+rVV10, with no atom moved, in r²SCAN0, which has 25% exact exchange at every range, with the rest of exchange and correlation from r²SCAN."], "structure": {"cell": {"a": 5.941}, "sites": [["Pb", "4a", 0, 0, 0], ["S", "4b", 0.5, 0.5, 0.5]], "relaxed_in": "r²SCAN+rVV10", "starting_structure": "a measured one from the Crystallography Open Database"}, "values": {"band_gap_by_r²SCAN0_in_eV": 1.52}, "notes_on_the_results": {"notes": ["Band gap (r²SCAN0): 1.52 eV, direct, at L. Spin–orbit coupling, which is left out, may narrow this gap. In our tests on 186 insulators with lead, pooled over methods from PBE and r²SCAN to hybrids and G₀W₀, it took 0.3 eV off the gap in the median, and up to 1.4. r²SCAN+rVV10's own gap is 0.59 eV, and direct."]}, "run_times": {"this_calculation": ["r²SCAN0 single point (2 atoms, 7×7×7 k-mesh): 7 s on 16 vCPUs (Intel Xeon).", "r²SCAN0 single point with band energies (2 atoms, 7×7×7 k-mesh, bands at 1 k-point): 17 s on 16 vCPUs (Intel Xeon).", "Together these used 6.4 vCPU-minutes."]}}